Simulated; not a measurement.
{"formula": "CuMn5(PO4)4", "space_group": "P2_1", "property": "orbital make-up of the electronic states", "method": {"name": "r²SCAN+U (U = 1.7 eV on Mn), with Löwdin's projections of the states", "program": "our DFT code", "known_error": "In our tests on eleven compounds of Cr to Ni, VASP's U, which acts on other orbitals than our DFT code's, gave the d states 1 to 9 points more of the valence edge, in one made the lowest empty state another band's, and moved the d states' centre up by up to 0.4 eV and the anion's p down by up to 0.6 in the five where those were compared, while another choice of orbitals often changes a share by 10 to 60% of itself."}, "notes": ["Our DFT code projects the states on free atoms' orbitals, made orthogonal by Löwdin's method, and our own script averages over energy, so counts and shares are approximate.", "A shell's centre is the mean energy of the middle 80% of its filled states, over all its element's atoms, and its marks are the means around their 10% and 90% points. Its count includes its share of the bonds, so a formally empty shell has one too.", "What a shell has below the lowest energy that is counted, as in the 2s bands of N, O and F, is left out, so its count can be short.", "Energies are from the valence-band top, and states are counted down to −12 eV. A shell may have gaps between its marks, so its centre is a mean and needn't be a level. Weight in a distant band can pull a mark far out, and the centre too.", "The U lowers the filled states of the shell that it acts on and raises the empty ones, so these figures depend on its size.", "The shares of the highest filled and the lowest empty state are means over any states that are degenerate with them. Those within 0.3 eV can differ, since a flatter band nearby can outweigh that state.", "The rest of the states lies in shells that aren't named, such as most elements' outer s, or in no orbital, as between the atoms. Most metals' empty p shells aren't projected on, so their neighbours' counts and shares take in part of that weight.", "The remaining notes are on the crystal's structure and ground state.", "r²SCAN binds monovalent Cu in oxides too weakly against divalent Cu and the metal, by about 0.1 eV for each Cu atom in our test against measurement. So it makes Cu₂O unstable against CuO and Cu, though the real one is stable.", "r²SCAN+U can choose the wrong magnetic order, or give one to a crystal that really has none."], "caution": "The crystal's structure or ground state is in some doubt; see the notes after the results.", "values": {"filled_shells": {"Cu 3d": {"electrons_per_atom": 9.2, "centre_eV": -2.62, "lower_mark_eV": -5.2, "upper_mark_eV": -1.4}, "Mn 3d": {"electrons_per_atom": 5.2, "centre_eV": -2.57, "lower_mark_eV": -5.2, "upper_mark_eV": -0.8}, "P 3p": {"electrons_per_atom": 1.0, "centre_eV": -6.57, "lower_mark_eV": -7.5, "upper_mark_eV": -3.6}, "O 2p": {"electrons_per_atom": 5.1, "centre_eV": -4.37, "lower_mark_eV": -7.7, "upper_mark_eV": -1.7}}, "shares_within_0.3_eV_of_the_valence_band_top_percent": {"Mn 3d": 51, "O 2p": 41, "Cu 3d": 1, "P 3p": 1, "the rest": 5}, "shares_within_0.3_eV_of_the_conduction_band_bottom_percent": {"Cu 3d": 64, "O 2p": 27, "Mn 3d": 3, "P 3p": 1, "the rest": 5}, "shares_of_the_highest_filled_state_percent": {"Mn 3d": 50, "O 2p": 43, "Cu 3d": 1, "P 3p": 1, "the rest": 5}, "shares_of_the_lowest_empty_state_percent": {"Cu 3d": 67, "O 2p": 24, "Mn 3d": 3, "P 3p": 1, "the rest": 5}}, "structure": {"cell": {"a": 6.092, "b": 11.708, "c": 8.841, "beta": 99.01}, "sites": [["Cu", "2a", 0.0818, 0.0045, 0.1971], ["Mn", "2a", 0.0882, 0.3555, 0.4523], ["Mn", "2a", 0.124, 0.6528, 0.1271], ["Mn", "2a", 0.3778, 0.2625, 0.8799], ["Mn", "2a", 0.4126, 0.5781, 0.5591], ["Mn", "2a", 0.4259, 0.8954, 0.7622], ["P", "2a", 0.047, 0.3735, 0.1124], ["P", "2a", 0.1406, 0.1085, 0.5892], ["P", "2a", 0.3614, 0.8236, 0.4051], ["P", "2a", 0.4363, 0.5347, 0.894], ["O", "2a", -0.0016, 0.4926, 0.0336], ["O", "2a", 0.0773, 0.284, 0.9904], ["O", "2a", 0.0741, 0.5359, 0.4335], ["O", "2a", 0.1284, 0.1805, 0.7352], ["O", "2a", 0.1349, 0.8371, 0.7972], ["O", "2a", 0.1461, 0.8966, 0.373], ["O", "2a", 0.1562, 0.1845, 0.452], ["O", "2a", 0.2211, 0.5291, 0.7759], ["O", "2a", 0.252, 0.3831, 0.2364], ["O", "2a", 0.3545, 0.0351, 0.6172], ["O", "2a", 0.3489, 0.7554, 0.5523], ["O", "2a", 0.3723, 0.7434, 0.2676], ["O", "2a", 0.3795, 0.0634, 0.2035], ["O", "2a", 0.4187, 0.63, 0.0118], ["O", "2a", 0.4259, 0.3963, 0.5738], ["O", "2a", 0.486, 0.4203, 0.9782]], "relaxed_in": "r²SCAN+U (U = 1.7 eV on Mn)", "starting_structure": "a calculated one from the Alexandria database"}, "ground_state": {"method": "r²SCAN+U", "program": "our DFT code", "energy_above_hull_meV_per_atom": 17, "magnetic_order": "antiferromagnetic", "kind_of_order_is_decided_in_this_method": false}, "notes_on_the_results": {"notes": ["The remaining notes are on the crystal's structure and ground state.", "The magnetic order is undecided, since the lowest states are too close to rank with confidence.", "The electrons with a U may settle in several states, and this is the lowest that a search found in this cell.", "The crystal has moments on Cu, which has no U, and in our tests on such compounds the gap in r²SCAN+U was typically a third of HSE06's."]}, "run_times": {"this_property": ["Our DFT code, r²SCAN+U single point with density of states (52 atoms, 60 k-points, 315-point k-mesh for the density of states, spin-polarised): 38 min on 16 vCPUs (Intel Xeon)."]}}